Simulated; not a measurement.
{"formula": "C12H14Br2CuN2", "space_group": "P2_1/c", "property": "electric field gradients and quadrupole couplings", "method": {"name": "r²SCAN+rVV10", "program": "dft", "known_error": "In our tests on 74 crystals, none a known magnet or with a U, 83 quadrupole couplings lay typically 10% from the measured ones, but small ones can be far off, and in four salts with nearly degenerate d orbitals Fe's Mössbauer splittings were mostly 1.6 to 3 times too large."}, "notes": ["The gradients are for atoms at rest. Vzz is the tensor's principal value of largest size. A coupling is the size of eQVzz/h, for the isotope's tabulated quadrupole moment Q (Stone, IAEA, INDC(NDS)-0833, 2021). A site's number counts its element's sites in the structure's order.", "The gradients are those of the magnetic state, whose order, uneven filling of the orbitals or slight distortion can give a site a gradient or an asymmetry that the structure's symmetry forbids. Where it makes a site's atoms differ, the largest is given. An NQR line leaves out the hyperfine field of that order, which would split it.", "Our tests had no ²H, and no ¹⁴N in a molecule. Where water or a CH₃, NH₃ or NH₄ group turns, a measured coupling is an average, and can be far smaller.", "The remaining notes are on the crystal's structure and ground state.", "r²SCAN binds monovalent Cu in halides too weakly against divalent Cu and the metal, by 0.3 to 0.5 eV for each Cu atom in our tests against measurement. So it makes the real CuCl, CuBr and CuI unstable, and halides with less Cu too stable.", "Without a U, the gap in r²SCAN+rVV10 of a compound with moments on an open d shell can be several times too narrow.", "r²SCAN+rVV10 can choose the wrong magnetic order, or give one to a crystal that really has none."], "caution": "Some of these results are doubtful; see the notes after them.", "values": {"sites": {"N": {"Vzz_1e21_V_per_m2": -5.22, "asymmetry": 0.15, "isotope": "14N", "quadrupole_coupling_size_MHz": 2.58, "highest_NQR_line_MHz": 2.03}, "H1": {"Vzz_1e21_V_per_m2": 2.8, "asymmetry": 0.04, "isotope": "2H", "quadrupole_coupling_size_MHz": 0.194, "highest_NQR_line_MHz": 0.147}, "H2": {"Vzz_1e21_V_per_m2": 2.77, "asymmetry": 0.02, "isotope": "2H", "quadrupole_coupling_size_MHz": 0.192, "highest_NQR_line_MHz": 0.145}, "H3": {"Vzz_1e21_V_per_m2": 2.75, "asymmetry": 0.09, "isotope": "2H", "quadrupole_coupling_size_MHz": 0.19, "highest_NQR_line_MHz": 0.147}, "H4": {"Vzz_1e21_V_per_m2": 2.85, "asymmetry": 0.05, "isotope": "2H", "quadrupole_coupling_size_MHz": 0.197, "highest_NQR_line_MHz": 0.15}, "H5": {"Vzz_1e21_V_per_m2": 2.73, "asymmetry": 0.09, "isotope": "2H", "quadrupole_coupling_size_MHz": 0.188, "highest_NQR_line_MHz": 0.146}, "H6": {"Vzz_1e21_V_per_m2": 2.82, "asymmetry": 0.04, "isotope": "2H", "quadrupole_coupling_size_MHz": 0.195, "highest_NQR_line_MHz": 0.148}, "H7": {"Vzz_1e21_V_per_m2": 2.81, "asymmetry": 0.02, "isotope": "2H", "quadrupole_coupling_size_MHz": 0.194, "highest_NQR_line_MHz": 0.147}, "Cu": {"Vzz_1e21_V_per_m2": -6.46, "asymmetry": 0.16, "Vzz_axis": "at 90° to its shortest bond (to N)", "isotope": "63Cu", "quadrupole_coupling_size_MHz": 34.4, "highest_NQR_line_MHz": 17.2}, "C1": {"Vzz_1e21_V_per_m2": 3.73, "asymmetry": 0.08}, "C2": {"Vzz_1e21_V_per_m2": 3.01, "asymmetry": 0.99}, "C3": {"Vzz_1e21_V_per_m2": 3.07, "asymmetry": 0.03}, "C4": {"Vzz_1e21_V_per_m2": -2.77, "asymmetry": 1.0}, "C5": {"Vzz_1e21_V_per_m2": 2.89, "asymmetry": 0.25}, "C6": {"Vzz_1e21_V_per_m2": 0.75, "asymmetry": 0.25}, "Br": {"Vzz_1e21_V_per_m2": 26.5, "asymmetry": 0.32, "isotope": "79Br", "quadrupole_coupling_size_MHz": 198, "highest_NQR_line_MHz": 101}}}, "structure": {"cell": {"a": 3.959, "b": 14.096, "c": 11.731, "beta": 94.76}, "sites": [["N", "4e", 0.014, 0.1361, 0.0446], ["H", "4e", 0.0262, 0.1015, 0.6368], ["H", "4e", 0.084, 0.0826, 0.3908], ["H", "4e", 0.1978, 0.6055, 0.3054], ["H", "4e", 0.2078, 0.7244, 0.7425], ["H", "4e", 0.2278, 0.1776, 0.8985], ["H", "4e", 0.4022, 0.1627, 0.3576], ["H", "4e", 0.4727, 0.0845, 0.4752], ["Cu", "2a", 0, 0, 0], ["C", "4e", 0.0226, 0.1751, 0.6093], ["C", "4e", 0.1024, 0.6621, 0.3562], ["C", "4e", 0.1052, 0.7439, 0.8219], ["C", "4e", 0.1338, 0.203, 0.9772], ["C", "4e", 0.1462, 0.2013, 0.506], ["C", "4e", 0.2842, 0.1294, 0.4282], ["Br", "4e", 0.3824, 0.5379, 0.6689]], "relaxed_in": "r²SCAN+rVV10", "starting_structure": "a measured one from the Crystallography Open Database"}, "ground_state": {"method": "r²SCAN+rVV10", "program": "dft", "energy_above_hull_meV_per_atom": 189, "magnetic_order": "antiferromagnetic"}, "notes_on_the_results": {"notes": ["By Löwdin's projections, Cu's d orbitals hold 9.42 electrons, and dxy + dx²−y² − (dxz + dyz)/2 − dz² is −0.49, with z along the axis of Vzz. These counts move charge from anions to cations, so they compare only between sites with like neighbours, and to about 0.03 electron. A positive imbalance makes Vzz more positive, but uneven p orbitals, which aren't counted, often outweigh it.", "Where the asymmetry is near 1, Vzz's sign and axis say little."]}, "run_times": {"this_property": ["r²SCAN+rVV10 single point with electric field gradients (124 atoms, 32 k-points, spin-polarised): 2.5 min on 16 vCPUs (Intel Xeon).", "r²SCAN+rVV10 single point (124 atoms, 32 k-points, spin-polarised): 3.0 min on 16 vCPUs (Intel Xeon).", "Together these used 87 vCPU-minutes."]}}